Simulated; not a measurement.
{"formula": "Li2BaBe4O6", "space_group": "P4/ncc", "property": "spin–orbit splittings at the band edges", "method": {"name": "r²SCAN with spin–orbit coupling", "program": "dft", "known_error": "In our tests on 11 semiconductors with no atom heavier than tellurium, r²SCAN's split-off energies were typically 5% under the measured ones (in Carrier and Wei, arXiv:cond-mat/0403409), while its gaps are usually too narrow, and its spin splittings have had only one test against measurement (Sakano et al., arXiv:1205.3005)."}, "notes": ["The bands, and so the gap, were made self-consistent with spin–orbit coupling, with no atom moved.", "The crystal has an inversion, which with time reversal keeps every level twofold, so no band's spins are split.", "Coordinates of k are in the reciprocal axes of the conventional cell.", "The remaining notes are on the crystal's structure and ground state.", "The gap in r²SCAN is typically 20 to 30% too narrow, by our tests."], "structure": {"origin_choice": 2, "cell": {"a": 7.265, "c": 8.869}, "sites": [["Li", "8f", 0.1351, 0.8649, 0.25], ["Ba", "4c", 0.25, 0.25, 0.1739], ["Be", "16g", 0.0336, 0.6205, 0.0773], ["O", "8f", 0.5972, 0.4028, 0.25], ["O", "16g", 0.0057, 0.6595, 0.546]], "relaxed_in": "r²SCAN", "starting_structure": "a calculated one from the Open Quantum Materials Database"}, "values": {"r²SCAN_gap_without_the_coupling_eV": 5.84, "r²SCAN_gap_with_the_coupling_eV": 5.84, "valence_top_at": "near k = (0.5, 0.5, 0.37)", "conduction_bottom_at": "near k = (0, 0, 0.42)", "valence_spin_splitting_meV": 0, "valence_spin_splitting_coefficient_α_eV_Å": 0, "conduction_spin_splitting_meV": 0, "conduction_spin_splitting_coefficient_α_eV_Å": 0}, "measured": ["Measured: band gap 3.8 eV (undoped)."], "ground_state": {"method": "r²SCAN", "program": "dft", "energy_above_hull_meV_per_atom": 0, "magnetic_order": "none"}, "notes_on_the_results": {"notes": ["Without the coupling, neither edge is a threefold level that lies clear of the other bands, so no split-off energy is given."]}, "run_times": {"this_property": ["r²SCAN+SOC single point with band energies (52 atoms, 36 k-points, with a search for the band edges over many further k-points): 33 s on 16 vCPUs (AMD EPYC)."]}}